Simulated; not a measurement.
{"formula": "BaCa3S4", "space_group": "P4/mmm", "property": "band gap", "method": {"name": "HSE06, without phonons or spin–orbit coupling, but for the values that name the coupling", "program": "dft", "known_error": "In our tests on 150 semiconductors to which it gave 1 to 4 eV, HSE06 missed the measured gap by 0.3 eV on average, and was up to about 1 eV too narrow in ionic ones."}, "notes": ["The change that spin–orbit coupling makes to the gap is from HSE06 made self-consistent with it.", "In our tests on 16 gaps under 4 eV, HSE06 with the coupling was 0.2 eV narrower than measured on average, and it can be 1 eV narrower in an ionic crystal."], "values": {"band_gap_eV": 3.15, "gap_type": "direct", "valence_top_at": "Γ", "conduction_bottom_at": "Γ", "least_direct_gap_eV": 3.15, "band_gap_with_spin_orbit_eV": 3.05, "gap_type_with_spin_orbit": "indirect, but nearly direct", "valence_top_with_spin_orbit_at": "M", "least_direct_gap_with_spin_orbit_eV": 3.06}, "structure": {"cell": {"a": 4.19, "c": 11.715}, "sites": [["Ba", "1a", 0, 0, 0], ["Ca", "1b", 0, 0, 0.5], ["Ca", "2h", 0.5, 0.5, 0.2598], ["S", "1c", 0.5, 0.5, 0], ["S", "1d", 0.5, 0.5, 0.5], ["S", "2g", 0, 0, 0.2634]], "relaxed_in": "r²SCAN+rVV10", "starting_structure": "a calculated one from the Open Quantum Materials Database"}, "ground_state": {"method": "r²SCAN+rVV10", "program": "dft", "energy_above_hull_meV_per_atom": 92, "band_gap_eV": 2.49, "magnetic_order": "none"}, "run_times": {"this_property": ["HSE06 single point with band energies (8 atoms, 50 k-points, bands at 2 k-points): 10 s on 16 vCPUs (AMD EPYC).", "r²SCAN+SOC single point with band energies (8 atoms, 32 k-points, with a search for the band edges over many further k-points): 8 s on 16 vCPUs (AMD EPYC).", "HSE06+SOC single point with band energies (8 atoms, 50 k-points, bands at 1 k-point): 2.5 min on 16 vCPUs (Intel Xeon).", "r²SCAN single point, 2 runs (8 atoms): 7 s (50 k-points) and 10 s (196 k-points) on 4 vCPUs (Intel Xeon).", "r²SCAN single point with band energies, 4 runs (8 atoms, 50 k-points): from 6 s to 12 s (both of those: bands at 10 k-points) on 4 vCPUs (Intel Xeon), summing to 37 s.", "Together these used 49 vCPU-minutes."]}}